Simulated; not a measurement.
{"formula": "Ba3CaPu2O9", "space_group": "P-3m1", "property": "effective masses", "method": {"name": "r²SCAN without spin–orbit coupling or phonons, as the bare bands' conductivity masses, averaged over each edge's carriers at 300 K", "program": "The DFT code and BoltzTraP2 26.3.1"}, "notes": ["A carrier's mass is the harmonic mean over directions.", "The distance to the next band is the least at one k-point, among the states within 0.1 eV of the edge.", "The moments are held in their order, which a real crystal may have lost at 300 K. Another order, even of nearly the same energy, can halve or double a heavy mass.", "Values are capped at 50 mₑ. A heavier mass is only rough, and the interpolation's noise can make it far too light.", "In reality an actinide's 5f bands are much changed by spin–orbit coupling and by correlation, which are left out, so the figures for any edge that is made of them are only a rough guide.", "The remaining notes are on the crystal's structure and ground state.", "A partly filled 5f shell has several states in r²SCAN, and a calculation can end in one that is up to 0.1 eV per atom above the lowest, with another gap and another ranking of the magnetic orders.", "r²SCAN puts the filled 5f levels of plutonium too high and the empty ones too low, so the real gap may be much wider than r²SCAN's, as it was by 1.5 to 2 eV in our tests of three dioxides.", "r²SCAN can choose the wrong magnetic order, or give one to a crystal that really has none."], "caution": "Some of these results are doubtful; see the notes after them.", "values": {"electron_mass_mₑ": 28, "electron_masses_by_direction_mₑ": {"in the ab plane": 19, "along c": "over 50"}, "electron_density_of_states_mass_mₑ": 23, "effective_density_of_conduction_states_at_300_K_per_cm3": 2.8e+21, "conduction_bottom_at": "K", "distance_to_the_next_conduction_band_of_its_spin_eV": 0.53, "hole_mass_mₑ": 12, "hole_masses_by_direction_mₑ": {"in the ab plane": 14, "along c": 9.2}, "hole_density_of_states_mass_mₑ": 13, "effective_density_of_valence_states_at_300_K_per_cm3": 1.2e+21, "valence_top_at": "M", "distance_to_the_next_valence_band_of_its_spin_eV": 0.01}, "structure": {"cell": {"a": 6.146, "c": 7.536}, "sites": [["Ba", "1a", 0, 0, 0], ["Ba", "2d", "1/3", "2/3", 0.3464], ["Ca", "1b", 0, 0, 0.5], ["Pu", "2d", "1/3", "2/3", 0.8323], ["O", "3e", 0.5, 0, 0], ["O", "6i", 0.1742, 0.8258, 0.675]], "relaxed_in": "r²SCAN", "starting_structure": "a calculated one from the Alexandria database"}, "ground_state": {"method": "r²SCAN", "program": "dft", "energy_above_hull_meV_per_atom": 17, "magnetic_order": "antiferromagnetic"}, "notes_on_the_results": {"notes": ["Electrons, whose edge lies at K: 18.9 mₑ in the ab plane and 1100 along c, with a harmonic mean of 28.2. Their density-of-states mass, with all bands and valleys, is 23.3 mₑ. At the edge's own wavevector, the next band of its spin lies 0.77 eV higher. Among the states within 0.1 eV of the edge, that vertical distance falls to about 0.53 eV.", "The gap of these bands, 1.07 eV, is well under HSE06's, 3.02, so their edges may be other states than the real ones, or have other shapes.", "The remaining notes are on the crystal's structure and ground state.", "The ground state's moments on plutonium are the spins alone, without the orbital moments that spin–orbit coupling brings. The real moments on plutonium, and their order, may be quite different, or they may vanish."], "on_the_method": {"known_error": "We have no test on magnets or on bands as narrow as its electrons' and holes', whose masses depend strongly on the functional, and whose real carriers often hop as small polarons."}}, "run_times": {"this_property": ["r²SCAN single point with band energies, 4 runs (15 atoms, 144 k-points, spin-polarised): from 32 s (bands at 38 k-points) to 93 s (bands at 320 k-points) on 16 vCPUs, summing to 4.0 min.", "BoltzTraP2, band interpolation and Boltzmann transport (15 atoms, 8 bands, 67 irreducible k-points): 4 s on 4 vCPUs (AMD EPYC).", "Together these used 64 vCPU-minutes."]}}